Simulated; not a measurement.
{"formula": "BaGe4O9", "space_group": "P321", "property": "point defect", "of": {"defect": "O vacancy", "site": ["O", "6g", 0.2501, 0.5137, 0.3256]}, "method": {"name": "DD-RSH-CAM supercell at one k-point, with the atoms held where r²SCAN left them after a search in PBEsol, and corrected for its size", "program": "VASP 6.6.1, with our DFT code for the band gap and the permittivities, and pydefect 0.10.1 for the correction", "known_error": "Seven anion vacancies' levels were 0.2 eV from measured ones on average."}, "notes": ["In our tests on nine oxides of Zn, Cd or main-group metals, DD-RSH-CAM's gap was always wider than the measured one, by 0.7 eV on average. So this gap may be too wide, and levels may lie nearer one edge or both than is given.", "The remaining notes are on the crystal's structure and ground state.", "The gap in r²SCAN is typically 20 to 30% too narrow, by our tests."], "caution": "Some of these results are doubtful; see the notes after them.", "structure": {"cell": {"a": 11.649, "c": 4.755}, "sites": [["Ba", "3e", 0.332, 0, 0], ["Ge", "1a", 0, 0, 0], ["Ge", "2d", "1/3", "2/3", 0.1011], ["Ge", "3f", 0.821, 0, 0.5], ["Ge", "6g", 0.1498, 0.6625, 0.5916], ["O", "3f", 0.5179, 0, 0.5], ["O", "6g", 0.0636, 0.1519, 0.2352], ["O", "6g", 0.1115, 0.7868, 0.6916], ["O", "6g", 0.182, 0.5885, 0.8753], ["O", "6g", 0.2501, 0.5137, 0.3256]], "relaxed_in": "r²SCAN", "starting_structure": "a calculated one from the Materials Project"}, "values": {"host_band_gap_eV": 7.28, "stable_charges": [2, 0], "further_charges_may_be_stable": true, "transition_levels": [{"charges": "+2/0", "above_valence_band_eV": 4.43, "below_conduction_band_eV": 2.84}]}, "ground_state": {"method": "r²SCAN", "program": "our DFT code", "energy_above_hull_meV_per_atom": 0, "magnetic_order": "none"}, "notes_on_the_results": {"notes": ["Charges from +2 to 0 were calculated, in a supercell of 84 atoms whose images lie 9.5 Å apart. There, at one mean-value k-point, away from Γ, VASP relaxed nine defect structures with PBEsol, and then, with r²SCAN, the best at each charge that the defect held. A relaxation stops, often at its first step in the second functional, once it is predicted to gain under 4 meV more in the first or 8 meV in the second, and that gain is counted. One that runs out of steps may have up to 50 meV left. The size correction (after Kumagai and Oba) uses a static permittivity of 9.8 to 12.0 by axis. Of three sites it is on the one that is lowest at a charge of +2, by 0.10 and 0.35 eV in PBEsol. Its other charges were started only there, and on another site its levels may differ. Of the nine sites that O has, only three were calculated.", "VASP then ran DD-RSH-CAM on three of the defect's structures and on the perfect cell, with the atoms held. Those are the states that were stable in r²SCAN or might become so, and the hybrid hasn't tested any other charge. The valence-band top is the perfect cell's highest level, moved by r²SCAN's step from its k-point to the true top, and the gap of 7.3 eV is DD-RSH-CAM's by our DFT code. DD-RSH-CAM's share of exact exchange falls from 100% at short range to 31% at long range, which is the inverse of the crystal's electronic permittivity, and is half way between at 0.3 Å.", "As the Fermi level rises through the gap, the defect's charge goes from +2 to 0. (+2/0) lies 4.43 eV above the valence-band top and 2.84 eV below the conduction-band bottom. It takes more than one electron at once (negative U), and there the charge +1 lies 0.25 eV higher. No negative state was found to be stable in the gap.", "Counting from the valence-band top, the study from r²SCAN's energies, in HSE06's gap of 5.2 eV, has (+2/0) at 2.83 eV. That puts (+2/0) 2.37 eV below HSE06's conduction-band bottom.", "At a charge of +2, its 2 nearest Ge (at first 1.74 to 1.88 Å away) move about 0.15 Å outwards. At a charge of 0, its 2 nearest Ge (at first 1.74 to 1.88 Å away) move by up to 0.3 Å inwards.", "At a charge of +1, DD-RSH-CAM leaves a force of 1.3 eV/Å, net of any in the perfect cell, on an atom of a localised state that misses being stable by 0.25 eV, so that state might gain up to some tenths of an eV by relaxing.", "No run was made at a negative charge, since the search stops where PBEsol shows no level of the defect's own for more electrons, so such a state isn't ruled out.", "The remaining notes are on the crystal's structure and ground state.", "The crystal's relaxation began in space group P3 with 42 atoms in the primitive cell, and ended within 0.03 Å of the higher symmetry of space group P321."]}, "run_times": {"this_property": ["Our DFT code, r²SCAN DFPT permittivity and Born charges with their ground state (42 atoms, 20 k-points, further k-points of its own for the field's response): 2.8 min on 16 vCPUs (AMD EPYC).", "Our DFT code, RPA@r²SCAN dielectric matrix at one q-point with its ground state (42 atoms, 2 k-points, 2,331 empty bands, 100 eV screening cutoff): 2.6 min on 16 vCPUs (AMD EPYC).", "Our DFT code, DD-RSH-CAM single point (42 atoms, 16 k-points): 4.3 min on 16 vCPUs (AMD EPYC).", "Our DFT code, DD-RSH-CAM's screened stand-in single point with band energies (42 atoms, 16 k-points, bands at 2 k-points): 5.4 min on 16 vCPUs (AMD EPYC).", "Our DFT code, r²SCAN single point (42 atoms, 20 k-points): 30 s on 4 vCPUs (AMD EPYC).", "Our DFT code, r²SCAN single point (42 atoms, 81 k-points): 27 s on 16 vCPUs (AMD EPYC).", "Our DFT code, HSE06 single point with band energies (42 atoms, 16 k-points, bands at 2 k-points): 5.9 min on 16 vCPUs (AMD EPYC).", "Our DFT code, r²SCAN single point with band energies (42 atoms, 45 k-points, bands at 4 k-points): 21 s on 16 vCPUs (AMD EPYC).", "Our DFT code, r²SCAN DFPT Γ-point phonons, permittivity and Born charges with their ground state (42 atoms, 20 k-points, further k-points of its own for the field's response): 5.1 min on 16 vCPUs (AMD EPYC).", "pydefect, finite-size charge corrections, 10 runs: 2 to 3 s each on 4 vCPUs (AMD EPYC), summing to 26 s.", "Its runs, timed or not, include those on the perfect crystal, and the semilocal search for the defect's structures."]}}